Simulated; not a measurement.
{"material": "Au(111) on MoN(0001) (δ-MoN structure)", "family": "metal films on conducting carbides and nitrides", "design": {"metal": "Au(111)", "substrate": "MoN(0001)"}, "interface": "Au(111) on MoN(0001) (δ-MoN structure)", "metal_structure": "fcc", "model": "A clean film on a clean face, at 0 K. It is strained to a common cell with at least six of its atoms to a layer, and never to a smaller one or a multiple of that, even where the two lattices match, so it usually meets the face at many different sites. The work of adhesion is the work to part them, or twice the metal's surface energy if that is less. The contact angle follows from it by the Young–Dupré equation.", "method": "r²SCAN+rVV10 with PAW at 450 eV, in the DFT code. The learned potential PET-MAD searched for the face's reconstruction and the film's placing, and DFT relaxed the lowest that it found, with the ceramic's lower half held and the film's outer layers rigid. There is no dipole correction. The metal's surface energy is for the film's own strain, by r²SCAN+rVV10, with its own PAW datasets and a smooth cutoff centred on 420 eV. The crystal was strained in the plane as the film is, and its planes' spacing was relaxed. A slab of eight such planes, with one cell in the plane and so no room to reconstruct, was relaxed, and counted from that crystal. With no strain that method gives 1.21 J/m², against 1.22 at 450 eV in the DFT code. Each material's crystal, the ceramic's surface energy and an insulator's band edges were calculated once beforehand, and aren't among this design's timed runs. The crystals and edges are from the DFT code, and a surface energy whose method isn't given above is from the DFT code.", "check_against_measurements": {"summary": "The work of adhesion was compared with published wetting, mostly read at second hand (Samsonov 1980, Xiao 1996, Nicholas 1998, Frage 2002, and others). Nearly all is of liquid drops, whose works were divided by 0.78, the median ratio of the liquids' measured tensions to the calculated surface energies. Only six pairs on these crystals were scored, too few for a verdict. Changes between Ag, Cu, Co and Ni on TiN were 0.89 J/m² off, against 1.68 for predicting none. The one change of substrate was 2.7 J/m² off, against a single doubtful angle for Co on ZrN, so the least change is supported only for a change of metal. On TiN and TiC, Ag, Cu, Co and Sn came out 0.5 to 1.2 J/m² too high. Pairs that reacted in the laboratory or were disputed were left out, though some are allowed here, such as Co on TiC. The angle was not scored, and the height is unchecked. Those six are all on the rock salt structure. Two that were found later, Cu on Mo₂C and Ag on Ti₂SnC, were missed by 0.1 and 0.2 J/m². The second was calculated to wet fully, so its value is just twice silver's surface energy. The other structures are unchecked, as are films of Sb, Bi and compounds.", "properties": {"work of adhesion": {"bar": "missed, with an error in a change of 1.30 J/m² where at most 0.45 was allowed, on 4 independent changes where 8 were needed", "least_change_taken_as_resolved": "1.5 J/m²"}}}, "caution": "Some of these results are doubtful; see the notes after them.", "work_of_adhesion_J_per_m2": 1.83, "work_to_part_J_per_m2": 1.87, "work_to_part_before_sides_relax_J_per_m2": 2.74, "work_to_part_by_PET_MAD_J_per_m2": 1.19, "given_back_as_sides_relax_J_per_m2": {"film": 0.8, "ceramic": 0.07}, "contact_angle_degrees": 0, "metal_surface_energy_J_per_m2": 0.91, "ceramic_surface_energy_mean_of_both_faces_J_per_m2": 2.77, "first_layer_above_highest_ceramic_atom_angstrom": 1.73, "first_layer_to_nearest_ceramic_atom": {"Au–N": {"least_angstrom": 2.15, "mean_angstrom": 2.72, "film_atoms": 13, "film_atoms_near_the_least": 6, "near_means_within_angstrom": 0.35}, "Au–Mo": {"least_angstrom": 2.67, "mean_angstrom": 3.33, "film_atoms": 13, "film_atoms_near_the_least": 6, "near_means_within_angstrom": 0.35}}, "in_the_top_angstrom_of_a_cell_of_the_bare_face": "2 N", "area_angstrom2": 85.1, "film_principal_strains": [-0.0517, -0.0517], "angle_as_laid_between_film_shortest_in_plane_bond_and_face_shortest_repeat_degrees": 16.1, "k_mesh": [3, 3, 1], "crystals": ["MoN is indexed in P63mc, with a = 5.723 Å, c = 5.630 Å, as DFT relaxed it. It started from the Crystallography Open Database's entry 1532798, which PET-MAD relaxed first."], "structure_relaxed_by_PET_MAD": {"cell_angstrom": [[-8.585, 4.957, 0.0], [-0.0, -9.913, 0.0], [0.0, 0.0, 31.565]], "elements": ["N", "N", "N", "N", "N", "N", "N", "N", "N", "Mo", "Mo", "Mo", "Mo", "Mo", "Mo", "Mo", "Mo", "Mo", "Mo", "Mo", "Mo", "N", "N", "N", "N", "N", "N", "N", "N", "N", "N", "N", "N", "Mo", "Mo", "Mo", "Mo", "Mo", "Mo", "Mo", "Mo", "Mo", "Mo", "Mo", "Mo", "N", "N", "N", "N", "N", "N", "N", "N", "N", "N", "N", "N", "Mo", "Mo", "Mo", "Mo", "Mo", "Mo", "Mo", "Mo", "Mo", "Mo", "Mo", "Mo", "N", "N", "N", "N", "N", "N", "N", "N", "N", "N", "N", "N", "Mo", "Mo", "Mo", "Mo", "Mo", "Mo", "Mo", "Mo", "Mo", "Mo", "Mo", "Mo", "N", "N", "N", "Au", "Au", "Au", "Au", "Au", "Au", "Au", "Au", "Au", "Au", "Au", "Au", "Au", "Au", "Au", "Au", "Au", "Au", "Au", "Au", "Au", "Au", "Au", "Au", "Au", "Au", "Au", "Au", "Au", "Au", "Au", "Au", "Au", "Au", "Au", "Au", "Au", "Au", "Au", "Au", "Au", "Au", "Au", "Au", "Au", "Au", "Au", "Au", "Au", "Au", "Au", "Au"], "positions_angstrom": [[-5.732, -1.66, 5.509], [-0.009, -1.66, 5.509], [-2.871, -6.616, 5.509], [-1.429, -4.122, 5.507], [-4.291, 0.835, 5.507], [-7.153, -4.122, 5.507], [-1.439, -9.08, 5.5], [-4.301, -4.124, 5.5], [-7.163, 0.833, 5.5], [-2.863, -4.957, 6.669], [-5.725, -0.0, 6.669], [-0.001, -0.0, 6.669], [-7.198, 2.454, 6.607], [-1.475, -7.459, 6.607], [-4.337, -2.502, 6.607], [-1.388, -2.505, 6.612], [-4.25, 2.451, 6.612], [-7.111, -2.505, 6.612], [-0.003, -4.912, 6.61], [-2.865, 0.045, 6.61], [-5.726, -4.912, 6.61], [-2.858, -1.658, 7.914], [-5.72, 3.298, 7.914], [-8.582, -1.658, 7.914], [-1.422, -4.136, 8.093], [-4.283, 0.82, 8.093], [-7.145, -4.136, 8.093], [-7.176, 0.84, 8.061], [-1.452, -9.073, 8.061], [-4.314, -4.116, 8.061], [-8.584, 3.303, 8.106], [-2.861, -6.61, 8.106], [-5.722, -1.653, 8.106], [-2.931, -4.899, 9.484], [-5.793, 0.058, 9.484], [-0.07, -9.855, 9.484], [-1.541, -2.44, 9.449], [-4.403, 2.517, 9.449], [-7.264, -2.44, 9.449], [-2.814, -0.127, 9.457], [-5.675, -5.083, 9.457], [-8.537, -0.127, 9.457], [-4.172, -2.451, 9.453], [-7.034, 2.506, 9.453], [-1.311, -7.408, 9.453], [-0.0, -3.304, 10.747], [-2.862, 1.652, 10.747], [-5.723, -3.304, 10.747], [-4.293, -0.826, 10.925], [-7.155, 4.131, 10.925], [-1.432, -5.782, 10.925], [-2.862, -3.305, 10.925], [-5.723, 1.651, 10.925], [-0.0, -8.262, 10.925], [-1.43, -0.826, 10.925], [-4.292, -5.782, 10.925], [-7.154, -0.826, 10.925], [-2.814, -5.028, 12.322], [-5.678, -0.072, 12.319], [-8.54, -5.03, 12.326], [-7.261, 2.466, 12.284], [-1.538, -7.446, 12.294], [-4.399, -2.486, 12.29], [-1.343, -2.499, 12.298], [-4.201, 2.455, 12.296], [-7.066, -2.499, 12.295], [-0.061, -4.838, 12.277], [-2.917, 0.12, 12.279], [-5.78, -4.836, 12.27], [-2.868, -1.638, 13.679], [-5.724, -6.608, 13.662], [-0.014, -6.596, 13.675], [-1.445, -4.115, 13.752], [-4.301, 0.837, 13.752], [-7.169, -4.117, 13.744], [-7.146, 0.827, 13.671], [-1.423, -9.082, 13.687], [-4.267, -4.125, 13.669], [-0.025, -1.649, 16.145], [-2.889, -6.61, 16.173], [-5.749, -1.653, 16.139], [-2.883, -4.933, 15.089], [-5.752, 0.022, 15.07], [-0.026, -9.887, 15.08], [-1.433, -2.438, 15.031], [-4.278, -7.401, 15.03], [-7.15, -2.436, 15.016], [-2.848, 0.012, 15.079], [-5.683, -4.953, 15.03], [-8.576, 0.014, 15.065], [-4.295, -2.485, 15.052], [-7.165, 2.479, 15.031], [-1.44, -7.439, 15.068], [-7.203, 0.839, 16.236], [-1.484, -9.084, 16.271], [-4.338, -4.13, 16.248], [-8.018, -3.383, 19.553], [-8.578, -1.637, 17.347], [-10.418, -4.266, 18.546], [-8.437, -6.283, 18.429], [-7.265, 0.946, 18.46], [-12.887, 0.843, 18.599], [-11.669, -1.718, 18.55], [-11.534, -6.609, 17.39], [-10.021, 0.905, 17.327], [-7.033, -4.11, 17.228], [-14.28, -1.648, 17.287], [-12.94, 5.778, 17.367], [-14.414, 3.247, 18.492], [-7.024, -1.388, 21.212], [-9.439, -0.358, 19.69], [-9.733, -2.447, 21.365], [-8.469, -5.81, 21.199], [-7.804, -8.606, 21.248], [-11.771, 0.284, 21.15], [-12.408, -2.358, 21.139], [-11.101, -4.974, 21.098], [-10.426, 2.365, 19.828], [-14.611, 0.676, 21.218], [-14.71, -1.76, 19.942], [-13.651, -4.517, 20.069], [-12.896, 2.846, 21.021], [-6.428, 0.012, 23.698], [-9.07, 0.775, 23.698], [-8.409, -1.894, 23.698], [-7.749, -4.563, 23.698], [-7.088, -7.232, 23.698], [-11.711, 1.538, 23.698], [-11.051, -1.131, 23.698], [-10.39, -3.8, 23.698], [-9.73, -6.469, 23.698], [-14.353, 2.3, 23.698], [-13.692, -0.369, 23.698], [-13.032, -3.038, 23.698], [-12.372, -5.707, 23.698], [-7.309, -3.038, 26.065], [-9.95, -2.275, 26.065], [-9.29, -4.944, 26.065], [-8.63, -7.613, 26.065], [-7.969, -0.369, 26.065], [-12.592, -1.513, 26.065], [-11.931, -4.182, 26.065], [-11.271, -6.85, 26.065], [-10.611, 0.394, 26.065], [-6.648, -5.707, 26.065], [-14.573, -3.419, 26.065], [-13.913, 3.825, 26.065], [-13.252, 1.156, 26.065]]}, "structure_relaxed_by_DFT": {"cell_angstrom": [[-8.585, 4.957, 0.0], [-0.0, -9.913, 0.0], [0.0, 0.0, 31.565]], "elements": ["N", "N", "N", "N", "N", "N", "N", "N", "N", "Mo", "Mo", "Mo", "Mo", "Mo", "Mo", "Mo", "Mo", "Mo", "Mo", "Mo", "Mo", "N", "N", "N", "N", "N", "N", "N", "N", "N", "N", "N", "N", "Mo", "Mo", "Mo", "Mo", "Mo", "Mo", "Mo", "Mo", "Mo", "Mo", "Mo", "Mo", "N", "N", "N", "N", "N", "N", "N", "N", "N", "N", "N", "N", "Mo", "Mo", "Mo", "Mo", "Mo", "Mo", "Mo", "Mo", "Mo", "Mo", "Mo", "Mo", "N", "N", "N", "N", "N", "N", "N", "N", "N", "N", "N", "N", "Mo", "Mo", "Mo", "Mo", "Mo", "Mo", "Mo", "Mo", "Mo", "Mo", "Mo", "Mo", "N", "N", "N", "Au", "Au", "Au", "Au", "Au", "Au", "Au", "Au", "Au", "Au", "Au", "Au", "Au", "Au", "Au", "Au", "Au", "Au", "Au", "Au", "Au", "Au", "Au", "Au", "Au", "Au", "Au", "Au", "Au", "Au", "Au", "Au", "Au", "Au", "Au", "Au", "Au", "Au", "Au", "Au", "Au", "Au", "Au", "Au", "Au", "Au", "Au", "Au", "Au", "Au", "Au", "Au"], "positions_angstrom": [[-5.732, -1.66, 5.509], [-0.009, -1.66, 5.509], [-2.871, -6.616, 5.509], [-1.429, -4.122, 5.507], [-4.291, 0.835, 5.507], [-7.153, -4.122, 5.507], [-1.439, -9.08, 5.5], [-4.301, -4.124, 5.5], [-7.163, 0.833, 5.5], [-2.863, -4.957, 6.669], [-5.725, -0.0, 6.669], [-0.001, -0.0, 6.669], [-7.198, 2.454, 6.607], [-1.475, -7.459, 6.607], [-4.337, -2.502, 6.607], [-1.388, -2.505, 6.612], [-4.25, 2.451, 6.612], [-7.111, -2.505, 6.612], [-0.003, -4.912, 6.61], [-2.865, 0.045, 6.61], [-5.726, -4.912, 6.61], [-2.858, -1.658, 7.914], [-5.72, 3.298, 7.914], [-8.582, -1.658, 7.914], [-1.422, -4.136, 8.093], [-4.283, 0.82, 8.093], [-7.145, -4.136, 8.093], [-7.176, 0.84, 8.061], [-1.452, -9.073, 8.061], [-4.314, -4.116, 8.061], [-8.584, 3.303, 8.106], [-2.861, -6.61, 8.106], [-5.722, -1.653, 8.106], [-2.931, -4.899, 9.484], [-5.793, 0.058, 9.484], [-0.07, -9.855, 9.484], [-1.541, -2.44, 9.449], [-4.403, 2.517, 9.449], [-7.264, -2.44, 9.449], [-2.814, -0.127, 9.457], [-5.675, -5.083, 9.457], [-8.537, -0.127, 9.457], [-4.172, -2.451, 9.453], [-7.034, 2.506, 9.453], [-1.311, -7.408, 9.453], [0.0, -3.304, 10.747], [-2.862, 1.652, 10.747], [-5.723, -3.304, 10.747], [-4.293, -0.826, 10.925], [-7.155, 4.131, 10.925], [-1.432, -5.782, 10.925], [-2.862, -3.305, 10.925], [-5.723, 1.651, 10.925], [0.0, -8.262, 10.925], [-1.43, -0.826, 10.925], [-4.292, -5.782, 10.925], [-7.154, -0.826, 10.925], [-2.819, -4.962, 12.27], [-5.686, -0.01, 12.274], [-8.547, -4.968, 12.274], [-7.222, 2.408, 12.258], [-1.501, -7.502, 12.262], [-4.36, -2.542, 12.259], [-1.387, -2.524, 12.269], [-4.247, 2.425, 12.264], [-7.109, -2.526, 12.263], [-0.04, -4.831, 12.29], [-2.897, 0.126, 12.293], [-5.757, -4.832, 12.282], [-2.878, -1.633, 13.696], [-5.727, -6.608, 13.68], [-0.02, -6.592, 13.694], [-1.453, -4.1, 13.777], [-4.311, 0.846, 13.774], [-7.17, -4.107, 13.765], [-7.161, 0.831, 13.71], [-1.437, -9.082, 13.714], [-4.283, -4.122, 13.7], [-0.014, -1.624, 16.134], [-2.857, -6.582, 16.154], [-5.725, -1.631, 16.134], [-2.892, -4.925, 15.078], [-5.763, 0.032, 15.075], [-0.036, -9.877, 15.071], [-1.443, -2.428, 15.045], [-4.278, -7.396, 15.039], [-7.147, -2.429, 15.026], [-2.844, 0.024, 15.089], [-5.678, -4.948, 15.04], [-8.573, 0.022, 15.078], [-4.316, -2.485, 15.047], [-7.183, 2.478, 15.038], [-1.454, -7.44, 15.057], [-7.161, 0.866, 16.24], [-1.427, -9.042, 16.252], [-4.292, -4.099, 16.254], [-8.005, -3.426, 19.484], [-8.584, -1.658, 17.319], [-10.399, -4.248, 18.471], [-8.424, -6.282, 18.322], [-7.285, 0.958, 18.389], [-12.895, 0.87, 18.526], [-11.647, -1.691, 18.428], [-11.521, -6.592, 17.353], [-10.039, 0.905, 17.288], [-7.021, -4.112, 17.186], [-14.273, -1.631, 17.253], [-12.934, 5.801, 17.342], [-14.442, 3.268, 18.421], [-7.015, -1.391, 21.048], [-9.447, -0.342, 19.618], [-9.736, -2.454, 21.198], [-8.464, -5.814, 21.04], [-7.792, -8.607, 21.106], [-11.767, 0.296, 21.001], [-12.361, -2.352, 20.954], [-11.097, -4.981, 20.985], [-10.389, 2.383, 19.755], [-14.566, 0.657, 21.055], [-14.713, -1.796, 19.895], [-13.678, -4.509, 20.033], [-12.896, 2.85, 20.874], [-6.405, -0.008, 23.472], [-9.047, 0.754, 23.472], [-8.386, -1.915, 23.472], [-7.726, -4.584, 23.472], [-7.066, -7.253, 23.472], [-11.688, 1.517, 23.472], [-11.028, -1.152, 23.472], [-10.368, -3.821, 23.472], [-9.707, -6.49, 23.472], [-14.33, 2.279, 23.472], [-13.67, -0.39, 23.472], [-13.009, -3.059, 23.472], [-12.349, -5.728, 23.472], [-7.286, -3.059, 25.839], [-9.927, -2.296, 25.839], [-9.267, -4.965, 25.839], [-8.606, -7.634, 25.839], [-7.946, -0.39, 25.839], [-12.569, -1.534, 25.839], [-11.908, -4.202, 25.839], [-11.248, -6.871, 25.839], [-10.588, 0.373, 25.839], [-6.625, -5.728, 25.839], [-14.55, -3.44, 25.839], [-13.89, 3.804, 25.839], [-13.229, 1.136, 25.839]]}, "work_of_adhesion_is_capped": "The calculated work to part is larger than the metal's own work of cohesion, so the work of adhesion is the latter. The work to part is the interface's, and a margin of under about 0.1 J/m² doesn't settle which would break first.", "notes_on_the_results": {"warnings": ["The first layer's atoms have moved sideways against one another by 1.1 Å in rms, so that layer has turned or rearranged under the rest of the film, and the results are for that structure. In PET-MAD this placing takes 1.19 J/m² to part, against a median of 1.18 for all 16.", "The first layer has been pulled out of shape. For 1 of its 13 Au, the nearest atom of the film's other layers is 3.89 Å away, against 2.85 Å as it was laid. Parting the film just behind that layer wasn't calculated.", "Relaxed from where they part, the two sides would give 2.40 J/m². The work to part is less, since a side lies lower when it's relaxed as it was first made.", "To fit the cell, the film's area is reduced by over 5%. The metal's surface energy is that strained film's. The comparison with measurements used unstrained ones, so it doesn't test this one.", "The work to part, the contact angle and any cap on the work of adhesion are the strained film's too. A thick film or a drop would shed the strain, and its values would need a less strained cell.", "In every placing that PET-MAD tried, some atom left its layer, so this interface is not abrupt."]}, "run_times": ["search of a film's placings with PET-MAD (148 atoms): 298 s on 16 vCPUs (AMD EPYC).", "r²SCAN+rVV10 relaxation of a slab, 5 runs (52 to 148 atoms): 68 to 1,241 s each on 16 vCPUs (AMD EPYC, Intel Xeon).", "r²SCAN+rVV10 relaxation of a metal's crystal and slab, 2 runs (8 atoms): 27 to 41 s each on 16 vCPUs (AMD EPYC, Intel Xeon)."]}